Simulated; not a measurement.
{"formula": "Zr4CuAl2", "space_group": "I4mm", "property": "plasma frequency and Fermi velocity", "method": {"name": "r²SCAN", "program": "The DFT code and BoltzTraP2 26.3.1", "known_error": "In our tests on 28 metals, its plasma frequencies missed the measured ones by 13% in the median and were mostly too high, most of all in the magnets Fe and FeSn, at 1.7 and 2.6 times the measured."}, "notes": ["BoltzTraP2 interpolated the bands from 416 irreducible k-points. The sums over the Fermi surface are at 300 K, without spin–orbit coupling. The plasma frequency is Drude's, unscreened. All electrons are taken to have one mean free path λ, which isn't calculated. Correlations that make electrons heavier are left out."], "structure": {"cell": {"a": 3.077, "c": 28.434}, "sites": [["Zr", "2a", 0, 0, 0], ["Zr", "2a", 0, 0, 0.1279], ["Zr", "2a", 0, 0, 0.2708], ["Zr", "2a", 0, 0, 0.4173], ["Cu", "2a", 0, 0, 0.5635], ["Al", "2a", 0, 0, 0.6986], ["Al", "2a", 0, 0, 0.8435]], "relaxed_in": "r²SCAN", "starting_structure": "a calculated one from the Alexandria database"}, "values": {"plasma_frequency_eV": 3.29, "rms_fermi_velocity_1e5_m_per_s": 3.47, "resistivity_times_mean_free_path_1e-16_ohm_m2": 17.2, "lowest_plasma_frequency_eV": 2.64, "highest_plasma_frequency_eV": 3.57, "resistivity_times_mean_free_path_along_best_axis_1e-16_ohm_m2": 13.5, "resistivity_times_mean_free_path_along_worst_axis_1e-16_ohm_m2": 37.7}, "ground_state": {"method": "r²SCAN", "program": "dft", "energy_above_hull_meV_per_atom": 83, "magnetic_order": "none"}, "notes_on_the_results": {"notes": ["The plasma frequency is 3.57 eV in the ab plane and 2.64 along c, with a root mean square of 3.29. On their own k-mesh, these sums have 0.66 states per eV and atom at the Fermi level.", "The resistivity times λ is 13.5 × 10⁻¹⁶ Ω m² in the ab plane and 37.7 along c, with a harmonic mean of 17.2."]}, "run_times": {"this_property": ["r²SCAN single point with band energies, 2 runs (7 atoms, 324 k-points): 19 s (bands at 72 k-points) and 26 s (bands at 198 k-points) on 4 vCPUs (AMD EPYC).", "r²SCAN single point with band energies, 3 runs (7 atoms, 324 k-points): from 15 s to 16 s (both of those: bands at 320 k-points) on 16 vCPUs (AMD EPYC), summing to 47 s.", "BoltzTraP2, band interpolation and Boltzmann transport, 3 runs (7 atoms, 6 bands): from 4 s (72 irreducible k-points) to 6 s (416 irreducible k-points) on 4 vCPUs (AMD EPYC), summing to 15 s.", "Together these used 17 vCPU-minutes."]}}